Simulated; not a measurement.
{"formula": "UAs2", "space_group": "P4/nmm", "property": "a calculation that gave no result", "of": {"calculation": "a metal's optical spectrum", "settings": {"wavelength": 633, "thickness": 10, "windows": true}}, "method": {"name": "a metal's optical spectrum, for the crystal as relaxed in r²SCAN", "program": "dft"}, "notes": ["The remaining notes are on the crystal's structure and ground state.", "A partly filled 5f shell has several states in r²SCAN, and a calculation can end in one that is up to 0.1 eV per atom above the lowest, with another gap and another ranking of the magnetic orders. In our tests, r²SCAN's volumes for metals with moments on uranium ran from 4% too small to 7% too large.", "DFT can miss strong correlation in the 5f bands of uranium, so the real states at the Fermi level may be quite different.", "r²SCAN can give a metal moments that are too large, or that the real one lacks, and can choose the wrong order."], "caution": "The crystal's structure or ground state is in some doubt; see the notes after the results.", "structure": {"origin_choice": 2, "cell": {"a": 3.987, "c": 8.269}, "sites": [["U", "2c", 0.25, 0.25, 0.2823], ["As", "2a", 0.75, 0.25, 0], ["As", "2c", 0.25, 0.25, 0.6387]], "relaxed_in": "r²SCAN", "starting_structure": "a measured one from the Crystallography Open Database"}, "ground_state": {"method": "r²SCAN", "program": "dft", "energy_above_hull_meV_per_atom": 0, "magnetic_order": "antiferromagnetic"}, "notes_on_the_results": {"notes": ["It was stopped before it finished.", "The remaining notes are on the crystal's structure and ground state.", "The ground state's moments on uranium are the spins alone, without the orbital moments that spin–orbit coupling brings. The real moments on uranium, and their order, may be quite different, and in many such metals they vanish.", "In its magnetic order, a distortion strains the crystal by up to 1.4% and shifts atoms by up to 0.05 Å, which is averaged out in the structure that is given."]}, "run_times": {"this_calculation": ["r²SCAN single point with independent-particle optics, unfinished (12 atoms, 324 k-points, 123 empty bands, spin-polarised): 5.0 h on 16 vCPUs (AMD EPYC)."]}}